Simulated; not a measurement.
{"formula": "CaZn2As2", "space_group": "P-3m1", "property": "self-trapping of a carrier as a small polaron", "of": {"carrier": "hole"}, "method": {"name": "r²SCAN supercell at one k-point, searched from several distortions in PBEsol, with the carrier's self-interaction avoided by taking its energy from an orbital of the distorted, neutral cell and its forces from a run with a twentieth of it", "program": "VASP 6.6.1, with our DFT code for the permittivities", "known_error": "In 34 cases in oxides and halides, of which only three were free holes, it agreed with measurement on whether a carrier traps itself."}, "notes": ["A starting distortion around a single atom was calculated for As and Zn, and for no other element. The valence-band top is mixed with Zn's 3d levels, which r²SCAN puts too high. That favours a free hole, so a hole that would trap itself may have been missed."], "structure": {"cell": {"a": 4.146, "c": 6.99}, "sites": [["Ca", "1a", 0, 0, 0], ["Zn", "2d", "1/3", "2/3", 0.3691], ["As", "2d", "1/3", "2/3", 0.7404]], "relaxed_in": "r²SCAN", "starting_structure": "a measured one from the Crystallography Open Database"}, "values": {"trapping_energy_eV": 0.0}, "ground_state": {"method": "r²SCAN", "program": "our DFT code", "energy_above_hull_meV_per_atom": 0, "magnetic_order": "none"}, "notes_on_the_results": {"notes": ["The supercell has 50 atoms, and its images lie 10.0 Å apart. In that cell, at one mean-value k-point, away from Γ, VASP relaxed two starting distortions with PBEsol, in which none bound the hole, and then the likeliest of them with r²SCAN. In r²SCAN, at that k-point, the undistorted cell's highest filled orbital is 75% on As and 22% on Zn, counting only what lies within spheres about the atoms.", "No self-trapped hole was found. From the likeliest starting structure it spread too far to count as localised in both functionals, even when the forces that it exerts on the atoms were artificially increased. So the trapping energy is given as 0. A large polaron, wider than the cell, isn't ruled out.", "The remaining notes are on the crystal's structure and ground state.", "At its size, the gap in r²SCAN is typically 20 to 40% too narrow, by our tests, and can be under half the real one."]}, "run_times": {"this_property": ["Our DFT code, r²SCAN single point (5 atoms, 144 k-points): 6 s on 4 vCPUs (AMD EPYC).", "Our DFT code, r²SCAN DFPT Γ-point phonons, permittivity and Born charges with their ground state (5 atoms, 243 k-points, 1,125-point k-mesh for the density and further k-points of its own for the field's response): 39 s on 16 vCPUs (AMD EPYC)."]}}